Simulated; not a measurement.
{"formula": "NiPdCuAl", "space_group": "F-43m", "property": "optical response and colour of a metal", "method": {"name": "r²SCAN", "program": "dft", "known_error": "In our tests on 21 metals, its reflectance near 633 nm missed the measured one by 4 percentage points in the median, but by 19 to 28 in copper, TiN and AuAl₂, and in an earlier test by 38 in VN."}, "notes": ["The spectrum is that of independent particles, without local fields or spin–orbit coupling. The free electrons' damping isn't calculated, but taken as 0.1 eV. The transitions between bands are smeared by 0.1 eV, and their lifetimes, which would smooth peaks and dips, are left out.", "A reflectance is a flat surface's at normal incidence, and the colour is that of its mirror reflection in daylight. They and ε are means over polarisations. The film is free-standing and has that mean ε, and the sunlight is AM1.5G. The sphere is far smaller than the wavelength, and a value for a range is a mean over photon energy.", "r²SCAN puts the filled d bands of Cu too high, so any transitions from them begin too low, in a true metal by some tenths of an eV.", "The lowest plasmon is taken as the first energy at which ε₁ rises through zero with an ε₂ under 2, or under 5 if that zero is sharp. The strongest peak of energy loss can lie far higher. Over 8 eV ε₁ often grazes zero, so the plasmon can be many eV wide, and another zero could have counted. Its energy hasn't been tested against measurement."], "values": {"unscreened_plasma_energy_of_free_electrons_eV": 6.66, "lowest_plasmon_eV": 16.25, "interband_onset_eV": null, "reflectance_percent": {"450 nm": 52, "550 nm": 58, "633 nm": 55, "650 nm": 56}, "permittivity_at_633_nm": {"ε1": -4.4, "ε2": 14}, "interband_ε2": {"0.5 eV": 39, "0.75 eV": 19, "1 eV": 13, "1.25 eV": 16, "1.5 eV": 16, "2 eV": 14, "3 eV": 7.9, "5 eV": 5.4}, "plasmonic_quality_−ε1/ε2_at_633_nm": 0.31, "colour_CIELAB": {"L*": 80, "a*": -3, "b*": 4, "C*": 5}, "sunlight_absorbed_by_an_opaque_piece_percent": 34, "daylight_through_a_10_nm_film_percent": 30, "absorption_of_a_small_sphere_in_water_um2_per_um3": {"400 to 700 nm": 24, "700 to 1350 nm": 6.0}, "mean_interband_ε2_from_800_to_2500_nm": 18}, "structure": {"cell": {"a": 5.848}, "sites": [["Ni", "4a", 0, 0, 0], ["Pd", "4b", 0.5, 0.5, 0.5], ["Cu", "4c", 0.25, 0.25, 0.25], ["Al", "4d", 0.75, 0.75, 0.75]], "relaxed_in": "r²SCAN", "starting_structure": "a calculated one from the Alexandria database"}, "ground_state": {"method": "r²SCAN", "program": "dft", "energy_above_hull_meV_per_atom": 63, "magnetic_order": "none"}, "notes_on_the_results": {"notes": ["The mean ε₁ first rises through zero at 3.90 eV, but with an ε₂ of 5.7 that is too damped to count as a plasmon. The lowest zero that is sharp, or has little loss, is the plasmon at 16.25 eV.", "Up to 8 eV, the mean ε₂ of the transitions between bands has local peaks of 7.2 at 4.6 eV and 6.7 at 6.3 eV. It is already over 1 at 0.3 eV, the lowest energy that is looked at, so no onset is given. A clear window, in which it stays under 1 just above the plasmon, is looked for only where the plasmon lies under 5 eV.", "Between 0.5 and 5 eV, a small sphere of it in water absorbs with its most prominent peak at 3.64 eV, where its cross-section for each volume is 55 μm² per μm³ and ε is −0.98 + 6.0i. By 5 eV that cross-section has risen further, to 71. The sphere's plasmon needs ε₁ near −3.5 and a small ε₂."]}, "run_times": {"this_property": ["r²SCAN single point with independent-particle optics (4 atoms, 11×11×11 k-mesh, 58 bands, k·p interpolation between the k-points): 38 s on 4 vCPUs (Intel Xeon)."]}}